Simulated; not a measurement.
{"formula": "Ba3SnNb2O9", "space_group": "P-3m1", "property": "Mössbauer parameters", "of": {"nucleus": "119Sn"}, "method": {"name": "r²SCAN", "program": "dft", "known_error": "In our tests its isomer shifts missed 27 measured ones by 0.12 mm/s on average, and its splittings were typically a quarter off, and too large for tin(II)."}, "notes": ["The parameters are for atoms at rest. Velocities are for the γ ray of 23.87 keV. The splitting has the sign of eQVzz, for the excited level's tabulated quadrupole moment Q of −132 mb (Stone, IAEA, INDC(NDS)-0833, 2021).", "The isomer shift is against CaSnO₃ or SnO₂, from the density at the nucleus by a straight line that is fitted to the measured shifts of 27 sites. How well it ranks similar crystals hasn't been tested.", "Spin–orbit coupling is left out, which can move the gradients at and beside Sn. In our tests it moved some heavy elements' by next to nothing, and Bi's in Bi₂Se₃ by over half.", "The remaining notes are on the crystal's structure and ground state.", "The gap in r²SCAN is typically 20 to 30% too narrow, by our tests."], "structure": {"cell": {"a": 5.915, "c": 7.655}, "sites": [["Ba", "1a", 0, 0, 0], ["Ba", "2d", "1/3", "2/3", 0.3035], ["Sn", "1b", 0, 0, 0.5], ["Nb", "2d", "1/3", "2/3", 0.8342], ["O", "3e", 0.5, 0, 0], ["O", "6i", 0.1746, 0.8254, 0.7045]], "relaxed_in": "r²SCAN", "starting_structure": "a calculated one from the Alexandria database"}, "values": {"sites": {"Sn": {"isomer_shift_mm_per_s": 4.17, "quadrupole_splitting_mm_per_s": 0.27, "Vzz_1e21_V_per_m2": -3.21, "asymmetry": 0, "Vzz_axis": "along c"}}}, "ground_state": {"method": "r²SCAN", "program": "dft", "energy_above_hull_meV_per_atom": 123, "magnetic_order": "none"}, "notes_on_the_results": {"notes": ["By Löwdin's projections, Sn's valence shell holds 1.66 s and 1.25 p electrons, of which the p orbital along the axis of Vzz holds 0.43 electrons, and the two across it 0.41 each on average. These counts move charge from anions to cations, so they compare only between sites with like neighbours, and to about 0.03 electron. In our tests an imbalance of under 0.2 electron followed the gradient poorly. In a few test crystals an s electron was worth about +3.6 mm/s of shift, and a p electron −0.4."]}, "run_times": {"this_property": ["r²SCAN single point with electric field gradients (15 atoms, 240 k-points): 13 s on 4 vCPUs (AMD EPYC).", "r²SCAN single point (15 atoms, 240 k-points): 21 s on 4 vCPUs (AMD EPYC).", "Together these used 2.3 vCPU-minutes."]}}